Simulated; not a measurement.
{"formula": "Ti2Ru3Sn", "space_group": "P4/mmm", "property": "band gap", "method": {"name": "HSE06, without phonons or spin–orbit coupling, but for the values that name the coupling", "program": "dft", "known_error": "In our tests HSE06 closed several narrow gaps, of up to 0.3 eV, and an optical one of 0.75 eV. A zero can also be false where the real crystal has a lower symmetry."}, "structure": {"cell": {"a": 3.117, "c": 9.293}, "sites": [["Ti", "2g", 0, 0, 0.1639], ["Ru", "1c", 0.5, 0.5, 0], ["Ru", "2h", 0.5, 0.5, 0.3227], ["Sn", "1b", 0, 0, 0.5]], "relaxed_in": "r²SCAN", "starting_structure": "a calculated one from the Alexandria database"}, "values": {"band_gap_eV": 0.0, "band_gap_with_spin_orbit_eV": 0.0}, "ground_state": {"method": "r²SCAN", "program": "dft", "energy_above_hull_meV_per_atom": 91, "band_gap_eV": 0.0, "band_gap_with_spin_orbit_eV": 0.0, "magnetic_order": "none"}, "notes_on_the_results": {"notes": ["The valence and conduction bands overlap, by at least 0.49 eV.", "When HSE06 is made self-consistent with spin–orbit coupling, any gap is still under 0.05 eV."]}, "run_times": {"this_property": ["HSE06 single point with band energies (6 atoms, 144 k-points, bands at 6 k-points): 20 s on 16 vCPUs (Intel Xeon).", "HSE06+SOC single point with band energies (6 atoms, 144 k-points, bands at 2 k-points): 67 s on 16 vCPUs (Intel Xeon).", "Together these used 23 vCPU-minutes."]}}